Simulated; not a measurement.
{"formula": "Ru2CrSi", "space_group": "Fm-3m", "property": "orbital make-up of the electronic states", "method": {"name": "r²SCAN, with Löwdin's projections of the states", "program": "our DFT code", "known_error": "In our tests on 61 crystals, our DFT code and VASP agreed within 0.05 eV on a centre and 1 point on a share nine times in ten, but another choice of orbitals often changes a share by 10 to 60% of itself, and typically moves a centre by 0.1 eV, or by 0.3 for an early metal's d and 0.7 for a metal's p."}, "notes": ["Our DFT code projects the states on free atoms' orbitals, made orthogonal by Löwdin's method, and our own script averages over energy, so counts and shares are approximate.", "A shell's centre is the mean energy of the middle 80% of its filled states, over all its element's atoms, and its marks are the means around their 10% and 90% points. Its count includes its share of the bonds, so a formally empty shell has one too.", "Energies are from the valence-band top, and states are counted down to −12 eV, or −17 for Cr 3d and Si 3p. A shell may have gaps between its marks, so its centre is a mean and needn't be a level. Weight in a distant band can pull a mark far out, and the centre too.", "The shares of the highest filled and the lowest empty state are means over any states that are degenerate with them. Those within 0.3 eV can differ, since a flatter band nearby can outweigh that state.", "The rest of the states lies in shells that aren't named, such as most elements' outer s, or in no orbital, as between the atoms. Most metals' empty p shells aren't projected on, so their neighbours' counts and shares take in part of that weight.", "The remaining notes are on the crystal's structure and ground state.", "In an intermetallic compound, boride, carbide or silicide of a transition metal, the gap in r²SCAN can be too wide as well as too narrow.", "r²SCAN can choose the wrong magnetic order, or give one to a crystal that really has none."], "values": {"filled_shells": {"Ru 4d": {"electrons_per_atom": 7.4, "centre_eV": -3.28, "lower_mark_eV": -5.8, "upper_mark_eV": -1.3}, "Cr 3d": {"electrons_per_atom": 4.9, "centre_eV": -2.54, "lower_mark_eV": -5.5, "upper_mark_eV": -0.9}, "Si 3p": {"electrons_per_atom": 2.7, "centre_eV": -4.89, "lower_mark_eV": -6.7, "upper_mark_eV": -1.8}}, "shares_within_0.3_eV_of_the_valence_band_top_percent": {"Ru 4d": 64, "Cr 3d": 27, "Si 3p": 2, "the rest": 7}, "shares_within_0.3_eV_of_the_conduction_band_bottom_percent": {"Ru 4d": 48, "Cr 3d": 46, "Si 3p": 3, "the rest": 2}, "shares_of_the_highest_filled_state_percent": {"Ru 4d": 59, "Cr 3d": 33, "the rest": 8}, "shares_of_the_lowest_empty_state_percent": {"Cr 3d": 62, "Ru 4d": 32, "Si 3p": 5, "the rest": 1}}, "structure": {"cell": {"a": 5.879}, "sites": [["Ru", "8c", 0.25, 0.25, 0.25], ["Cr", "4a", 0, 0, 0], ["Si", "4b", 0.5, 0.5, 0.5]], "relaxed_in": "r²SCAN", "starting_structure": "a calculated one from the Materials Project"}, "ground_state": {"method": "r²SCAN", "program": "our DFT code", "energy_above_hull_meV_per_atom": 0, "magnetic_order": "antiferromagnetic"}, "run_times": {"this_property": ["Our DFT code, r²SCAN single point with density of states (16 atoms, 6×6×6 k-mesh, 11×11×11 k-mesh for the density of states, spin-polarised): 55 s on 16 vCPUs (AMD EPYC)."]}}